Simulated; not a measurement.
{"formula": "Dy2NiMnO6", "space_group": "P2_1/c", "property": "electric field gradients and quadrupole couplings", "method": {"name": "r²SCAN+U (U = 2.4 eV on Ni and 1.7 eV on Mn)", "program": "our DFT code", "known_error": "In our tests on 74 crystals, none a known magnet or with a U, 83 quadrupole couplings lay typically 10% from the measured ones, but small ones can be far off, and in four salts with nearly degenerate d orbitals Fe's Mössbauer splittings were mostly 1.6 to 3 times too large."}, "notes": ["The gradients are for atoms at rest. Vzz is the tensor's principal value of largest size. A coupling is the size of eQVzz/h, for the isotope's tabulated quadrupole moment Q (Stone, IAEA, INDC(NDS)-0833, 2021). A site's number counts its element's sites in the structure's order.", "The gradient at Ni is less sure than the known error says. In our repeats of gradients over 0.3 × 10²¹ V/m² that passed our other checks, our DFT code's and VASP's sizes differed by over a quarter at 17 of 48 sites of Ni and 12 of 44 of Ir, against 4% of all others.", "The gradients are those of the magnetic state, whose order, uneven filling of the orbitals or slight distortion can give a site a gradient or an asymmetry that the structure's symmetry forbids. Where it makes a site's atoms differ, the largest is given. An NQR line leaves out the hyperfine field of that order, which would split it.", "Any hyperfine field from the 4f moments of Dy is left out.", "The remaining notes are on the crystal's structure and ground state.", "Dy is calculated as trivalent, with its 4f electrons held in the core, so their moment and levels are left out. Its PAW file is pslibrary's, regenerated with an added f projector that was set by agreement with VASP.", "In our tests on oxides, the gap in r²SCAN with a U missed measured ones by 0.5 eV on average, and was about as often too wide as too narrow.", "r²SCAN+U can choose the wrong magnetic order, or give one to a crystal that really has none."], "structure": {"cell": {"a": 5.211, "b": 5.541, "c": 9.083, "beta": 124.54}, "sites": [["Dy", "4e", 0.2296, 0.0717, 0.749], ["Ni", "2a", 0, 0, 0], ["Mn", "2d", 0.5, 0, 0.5], ["O", "4e", 0.1512, 0.1872, 0.4487], ["O", "4e", 0.2614, 0.7082, 0.444], ["O", "4e", 0.364, 0.0342, 0.2581]], "relaxed_in": "r²SCAN+U (U = 2.4 eV on Ni and 1.7 eV on Mn)", "starting_structure": "a calculated one from the Open Quantum Materials Database"}, "values": {"sites": {"Dy": {"Vzz_1e21_V_per_m2": null}, "Ni": {"Vzz_1e21_V_per_m2": -1.64, "asymmetry": 0.61, "isotope": "61Ni", "quadrupole_coupling_size_MHz": 6.44, "highest_NQR_line_MHz": 3.42}, "Mn": {"Vzz_1e21_V_per_m2": 1.32, "asymmetry": 0.47, "Vzz_axis": "towards a neighbouring O", "isotope": "55Mn", "quadrupole_coupling_size_MHz": 10.5, "highest_NQR_line_MHz": 3.03}, "O1": {"Vzz_1e21_V_per_m2": 7.32, "asymmetry": 0.24, "isotope": "17O", "quadrupole_coupling_size_MHz": 4.53, "highest_NQR_line_MHz": 1.34}, "O2": {"Vzz_1e21_V_per_m2": 7.76, "asymmetry": 0.26, "isotope": "17O", "quadrupole_coupling_size_MHz": 4.8, "highest_NQR_line_MHz": 1.42}, "O3": {"Vzz_1e21_V_per_m2": 7.42, "asymmetry": 0.22, "isotope": "17O", "quadrupole_coupling_size_MHz": 4.59, "highest_NQR_line_MHz": 1.37}}}, "ground_state": {"method": "r²SCAN+U", "program": "our DFT code", "energy_above_hull_meV_per_atom": 0, "magnetic_order_without_4f_moments": "ferromagnetic"}, "notes_on_the_results": {"notes": ["In 10²¹ V/m², Vzz comes out as −14.6 (asymmetry 0.29) at Dy. That isn't given as a value, since the 4f electrons are frozen as a round shell, which leaves out their own gradient.", "By Löwdin's projections, Mn's d orbitals hold 4.99 electrons, and dxy + dx²−y² − (dxz + dyz)/2 − dz² is +0.01, with z along the axis of Vzz. These counts move charge from anions to cations, so they compare only between sites with like neighbours, and to about 0.03 electron. A positive imbalance makes Vzz more positive, but uneven p orbitals, which aren't counted, often outweigh it."]}, "run_times": {"this_property": ["Our DFT code, r²SCAN+U single point with electric field gradients (20 atoms, 200 k-points, spin-polarised): 36 s on 16 vCPUs (AMD EPYC).", "Our DFT code, r²SCAN+U single point (20 atoms, 200 k-points, spin-polarised): 42 s on 16 vCPUs (AMD EPYC).", "Together these used 21 vCPU-minutes."]}}